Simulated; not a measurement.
{"formula": "KInSe2", "space_group": "C2/c", "property": "relaxed structure and ground state", "method": {"name": "r²SCAN+D4", "program": "dft", "in_general": "The crystal is relaxed with density functional theory in a plane-wave PAW code, using r²SCAN+D4, with spin. That is r²SCAN, a meta-GGA functional, with the D4 correction for dispersion forces. DFT starts from a learned potential's guess (PET-MAD or PET-OMat) where that lies near the starting structure, and from the starting structure too where the guess goes far. A few collinear magnetic orders are tried wherever a moment survives, and the relaxation keeps the starting symmetry unless such an order lowers it. All this is at 0 K, for perfectly ordered crystals, without zero-point energy, spin–orbit coupling or a Hubbard U. D4 adds an attraction between pairs of atoms, whose strength goes by their elements, their numbers of neighbours and their estimated charges, and a term for triples. For many elements the pairs' strength can change abruptly with the number of neighbours, which put steps of up to 40 meV per atom in the energies of their measured crystals as we scaled the cells. Such steps turned up with Be, Na, Mg, K, Ca, Cr, Mn, Fe, Co, Ni, Rb, Sr, Tc, Ru, Pd, In, Sn, Cs, Ba, Eu, Re, Os, Tl and Pb, though seldom with some of them. Smaller ones, of up to about 7 meV per atom, also turned up with some of the other elements, most often Mo and W."}, "notes": ["The dispersion term of r²SCAN+D4 can change abruptly with an atom's number of neighbours. As we scaled measured crystals' cells, this put steps of up to 12 meV per atom in the energies of some with K, and of up to 8 meV per atom in the energies of some with In. We didn't check this crystal or its elements' references for such a step. One could make its cell and energy wrong."], "values": {"volume_Å3_per_atom": 31.67, "density_g_per_cm3": 4.09, "formation_energy_eV_per_atom": -1.097, "band_gap_eV": 2.09, "least_direct_gap_eV": 2.09, "magnetic_order": "none"}, "structure": {"cell": {"a": 11.491, "b": 11.484, "c": 15.635, "beta": 100.81}, "sites": [["K", "8f", 0.0308, 0.1836, 0.3848], ["K", "8f", 0.2089, 0.4489, 0.1207], ["In", "8f", 0.1009, 0.1869, 0.6549], ["In", "8f", 0.147, 0.4355, 0.8452], ["Se", "4e", 0, 0.4235, 0.25], ["Se", "4e", 0, 0.9504, 0.25], ["Se", "8f", 0.0373, 0.3236, 0.9489], ["Se", "8f", 0.1953, 0.0558, 0.5519], ["Se", "8f", 0.2365, 0.1926, 0.2462]], "relaxed_in": "r²SCAN+D4", "starting_structure": "a measured one from the Crystallography Open Database", "before_relaxation": {"space_group": "C2/c", "cell": {"a": 11.414, "b": 11.41, "c": 15.586, "beta": 100.6}, "sites": [["K", "8f", 0.0329, 0.1867, 0.3866], ["K", "8f", 0.2174, 0.4385, 0.1175], ["In", "8f", 0.1005, 0.1884, 0.656], ["In", "8f", 0.1477, 0.4368, 0.8438], ["Se", "4e", 0, 0.425, 0.25], ["Se", "4e", 0, 0.9499, 0.25], ["Se", "8f", 0.0493, 0.3126, 0.9466], ["Se", "8f", 0.2007, 0.0619, 0.5547], ["Se", "8f", 0.2372, 0.1881, 0.2497]]}}, "measured": ["Measured at an unlisted temperature: a = 11.414 Å, b = 11.410 Å, c = 15.586 Å and β = 100.60° (Hua Hsueh Hsueh Pao 58, 1005, 2000; COD 1526917). The relaxed volume is 1.6% larger. In the measured cell, the relaxed fractional coordinates put every atom within 0.20 Å of its measured place."], "notes_on_the_results": {"notes": ["Relaxed KInSe₂: space group C2/c, 32 atoms in the primitive cell, 31.67 Å³ per atom, 4.09 g/cm³", "Neighbours: K1 has 7 Se (6 at 3.27 to 3.49 and 1 at 4.03 Å) and 3 K (1 at 4.04, 1 at 4.10 and 1 at 4.14 Å) [1 more Se at 4.32 Å]. K2 has 7 Se at 3.33 to 3.86 Å [1 more Se at 4.55 Å]. In1 and In2 have 4 Se at 2.58 to 2.60 Å [InSe₄ tetrahedron, angles 104 to 116°]. Se1, Se2 and Se5 have 2 In at 2.59 to 2.60 Å (103 to 105° apart) and 4 K at 3.36 to 3.57 Å. Se3 and Se4 have 2 In at 2.58 to 2.59 Å (103 to 104° apart) and 3 K (2 at 3.27 to 3.34 and 1 at 3.86 to 4.03 Å). The shortest K–In distance is 3.94 Å.", "Formation energy: −1.097 eV per atom, from bcc K (space group Im-3m), fcc In (space group Fm-3m, not its usual form) and trigonal Se (space group P3_121).", "Magnetism: no moments survive from a start with parallel spins.", "Band gap (r²SCAN+D4): 2.09 eV, direct, at Γ."]}, "run_times": {"this_calculation": ["The learned potential PET-MAD, first guess at the structure, which DFT may not use (32 atoms): 15 s on 4 vCPUs (AMD EPYC).", "r²SCAN+D4 single point, 2 runs (32 atoms): 13 s (12 k-points, spin-polarised) and 44 s (48 k-points) on 16 vCPUs (AMD EPYC).", "r²SCAN+D4 relaxation (32 atoms, 12 k-points, 8 steps): 46 s on 16 vCPUs (AMD EPYC).", "r²SCAN+D4 single point with band energies, 2 runs (32 atoms, 12 k-points): 10 s (bands at 5 k-points) and 28 s (bands at 37 k-points) on 16 vCPUs (AMD EPYC).", "Together these used 39 vCPU-minutes."]}}